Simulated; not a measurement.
{"formula": "Dy3CuGeS7", "space_group": "P6_3", "property": "elastic stiffness", "method": {"name": "r²SCAN, from the stresses under strains of about 1% with the atoms relaxed, at 0 K", "program": "our DFT code", "known_error": "In our tests of r²SCAN on semiconductors and insulators without moments, the bulk modulus was typically 6% from the measured one (167 crystals), and the shear modulus 4%, mostly too high (57)."}, "notes": ["The constants are the independent ones, in Voigt's notation, with x along a and y in the plane of a and b.", "The first three moduli are a polycrystal's, as Hill's means of Reuss's and Voigt's bounds, and they give the sound speeds and the Debye temperature. The hydrostatic bulk modulus is a single crystal's, in the limit of zero pressure. The minimum conductivity is Cahill's estimate of what vibrations alone would carry in the same solid fully disordered, at high temperature, and isn't the crystal's.", "An elastically stable crystal can still have unstable vibrations.", "With 4f held in the core, any softening from those electrons' order or their response to a strain is left out. In our tests on 19 such crystals of trivalent lanthanides, eight of them elements, the bulk modulus was typically 4% from the measured one.", "The remaining notes are on the crystal's structure and ground state.", "Dy is calculated as trivalent, with its 4f electrons held in the core, so their moment and levels are left out. Its PAW file is pslibrary's, regenerated with an added f projector that was set by agreement with VASP.", "r²SCAN puts Cu's and Ag's filled d levels too high, so such a compound's gap is typically 0.6 to 1.1 eV too narrow, and can close."], "values": {"bulk_modulus_GPa": 68.1, "shear_modulus_GPa": 33.6, "young_modulus_GPa": 86.5, "poisson_ratio": 0.29, "elastically_stable": true, "elastic_constants_GPa": {"C11": 134, "C12": 42.8, "C13": 56.1, "C33": 67.4, "C44": 41.1}, "density_g_per_cm3": 5.78, "hydrostatic_bulk_modulus_GPa": 64.5, "bulk_modulus_bounds_GPa": [64.5, 71.7], "shear_modulus_bounds_GPa": [29.5, 37.6], "universal_anisotropy_index": 1.5, "bulk_over_shear_modulus": 2.03, "young_moduli_along_x_y_z_GPa": [87.2, 87.2, 31.8], "linear_compressibilities_along_x_y_z_per_TPa": [2.01, 2.01, 11.5], "longitudinal_sound_speed_km_per_s": 4.42, "transverse_sound_speed_km_per_s": 2.41, "mean_sound_speed_km_per_s": 2.69, "debye_temperature_K": 293, "minimum_lattice_thermal_conductivity_W_per_m_K": 0.69}, "measured": ["Measured: density 5.839 g/cm³ (hexagonal, calculated from X-ray cell)."], "structure": {"cell": {"a": 9.822, "c": 5.837}, "sites": [["Dy", "6c", 0.1357, 0.3582, 0], ["Cu", "2a", 0, 0, 0.0665], ["Ge", "2b", "1/3", "2/3", 0.4181], ["S", "2b", "1/3", "2/3", 0.7933], ["S", "6c", 0.1013, 0.2586, 0.5451], ["S", "6c", 0.0982, 0.577, 0.2587]], "relaxed_in": "r²SCAN", "starting_structure": "a calculated one from the Materials Project"}, "ground_state": {"method": "r²SCAN", "program": "our DFT code", "energy_above_hull_meV_per_atom": 0, "magnetic_order_without_4f_moments": "none"}, "run_times": {"this_property": ["Our DFT code, r²SCAN relaxation in a fixed cell for the elastic constants, 5 runs (24 atoms, 45 k-points): from 18 s (3 steps) to 64 s (5 steps) on 16 vCPUs (AMD EPYC), summing to 3.2 min."]}}